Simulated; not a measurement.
{"formula": "Ti3Ni12Al", "space_group": "P4/mmm", "property": "Bader charges", "method": {"name": "r²SCAN, with Bader's analysis of the density", "program": "our DFT code", "known_error": "In our tests on over 100 crystals, our DFT code's and VASP's mean charges of an element differed by 0.01 e in the median, and by about 0.3 e at most, in perchlorates, where our DFT code's match a calculation with all the electrons."}, "notes": ["Sites are numbered by element in the order of the structure's list, and are given only where an element's atoms differ by 0.05 e or more.", "A Bader charge is not an oxidation state: in a salt it's usually smaller, and in an alloy it also counts how the atoms share the space.", "Our own script averages the atoms' charges, and gives any maximum of the density on a bond between two like atoms of a non-metal or metalloid to those atoms.", "Electrons between the atoms, as in an electride, count as an atom's unless the density has a maximum there."], "caution": "The crystal's structure or ground state is in some doubt; see the notes after the results.", "structure": {"cell": {"a": 3.564, "c": 14.186}, "sites": [["Ti", "1a", 0, 0, 0], ["Ti", "2g", 0, 0, 0.2541], ["Ni", "1c", 0.5, 0.5, 0], ["Ni", "1d", 0.5, 0.5, 0.5], ["Ni", "2h", 0.5, 0.5, 0.2513], ["Ni", "4i", 0, 0.5, 0.1257], ["Ni", "4i", 0, 0.5, 0.3771], ["Al", "1b", 0, 0, 0.5]], "relaxed_in": "r²SCAN", "starting_structure": "a calculated one from the Alexandria database"}, "values": {"mean_charges_e": {"Ti": 1.45, "Ni": -0.53, "Al": 2.01}, "charges_of_unlike_sites_e": {"Ni1": -0.49, "Ni2": -0.66, "Ni3": -0.48, "Ni4": -0.48, "Ni5": -0.59}, "mean_basin_volumes_Å3": {"Ti": 8.8, "Ni": 12.4, "Al": 5.2}}, "ground_state": {"method": "r²SCAN", "program": "our DFT code", "energy_above_hull_meV_per_atom": 1, "magnetic_order": "ferromagnetic", "kind_of_order_is_decided_in_this_method": false}, "notes_on_the_results": {"notes": ["The remaining notes are on the crystal's structure and ground state.", "The magnetic order is undecided, since no order with opposed spins was tried. DFT often gives a metal weak moments that the real one lacks, so this one's may not be real."]}, "run_times": {"this_property": ["Our DFT code, r²SCAN single point with Bader charges (16 atoms, 1,176 k-points, spin-polarised): 81 s on 16 vCPUs (AMD EPYC)."]}}